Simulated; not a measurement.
{"formula": "BiCoSeO6", "space_group": "P-31c", "property": "relaxed structure and formation energy", "method": {"name": "r²SCAN+U (U = 2.3 eV on Co)", "program": "dft", "known_error": "On oxides and halides with a U in our tests, it missed measured formation enthalpies by 0.03 eV per atom and volumes by 1% on average. Its competing phases and elements may have used one too. Put on one zero, their energies agreed within 0.13 meV per atom in nine of ten, but about one magnetic run in fifty ended in another state."}, "notes": ["A learned potential took the relaxation's first steps, and DFT finished it. No distortion of lower symmetry was looked for, except any that an order of spins or orbitals brings, so the crystal may be unstable against one.", "The values with spin–orbit coupling rest on a further run, with no atom moved. All the others leave it out. In our tests on four compounds of Pb, formation energies lay 0.12 eV per atom below measured enthalpies on average without the coupling, and 0.03 below with it.", "The hull is built from a list of measured and predicted phases of these elements, in the same method. Most of those were relaxed by a learned potential and then loosely by DFT, which in a few left the potential's cell as it was.", "The energies of the metals with a U, and of O₂, F₂ and Cl₂, each have a shift that is fitted to measured formation enthalpies.", "Our list of phases has no other structure of this formula, so none was compared.", "In a compound of low-spin Fe, Co or Ni without moments, the gap in r²SCAN+U can be too wide as well as too narrow.", "With spin–orbit coupling a gap in r²SCAN+U is usually too narrow, so it needn't be nearer the real one than the gap without."], "structure": {"cell": {"a": 4.902, "c": 10.017}, "sites": [["Bi", "2b", 0, 0, 0], ["Co", "2c", "1/3", "2/3", 0.25], ["Se", "2d", "2/3", "1/3", 0.25], ["O", "12i", 0.0131, 0.3821, 0.6477]], "relaxed_in": "r²SCAN+U (U = 2.3 eV on Co)", "before_relaxation": {"source": "a guess, made by putting other elements into another crystal's structure, and relaxing or resizing it with learned potentials", "space_group": "P-31c", "cell": {"a": 4.9, "c": 10.018}, "sites": [["Bi", "2b", 0, 0, 0], ["Co", "2c", "1/3", "2/3", 0.25], ["Se", "2d", "2/3", "1/3", 0.25], ["O", "12i", 0.0113, 0.3828, 0.6473]]}}, "values": {"formation_energy_eV_per_atom": -1.087, "energy_above_hull_meV_per_atom": 38, "band_gap_eV": 2.2, "gap_is_direct": false, "least_direct_gap_eV": 2.24, "density_g_per_cm3": 7.06, "volume_Å3_per_atom": 11.58, "magnetic_order": "none", "formation_energy_with_spin_orbit_eV_per_atom": -1.025, "band_gap_with_spin_orbit_eV": 2.01, "least_direct_gap_with_spin_orbit_eV": 2.05, "dimensions_of_bonding": 3, "is_polar": false, "nearest_neighbours_Å": {"Se–O": 1.81, "Co–O": 1.89, "Bi–O": 2.36}, "neighbours": {"Bi": "6 O at 2.36 Å [BiO₆ octahedron, angles 85 to 95°]", "Co": "6 O at 1.89 Å [CoO₆ octahedron, angles 78 to 96°]", "Se": "6 O at 1.81 Å [SeO₆ octahedron, angles 83 to 96°]", "O": "1 Se at 1.81 Å, 1 Co at 1.89 Å (Se–O–Co 100°) and 1 Bi at 2.36 Å"}, "shortest_distances_of_other_pairs_Å": {"Bi–Co": 3.78}, "lowest_mixture_of_other_formulas": [{"formula": "Bi2O(SeO4)2", "space_group": "P-1", "share_of_atoms": 0.722, "formation_energy_eV_per_atom": -1.088, "structure_is_by_analogy": true}, {"formula": "Co3O4", "space_group": "Fd-3m", "share_of_atoms": 0.259, "formation_energy_eV_per_atom": -1.309, "structure_is_from": "the Materials Project"}, {"formula": "O2", "share_of_atoms": 0.018}], "energy_above_that_mixture_meV_per_atom": 38}, "notes_on_the_results": {"notes": ["Through its 6 O, Bi shares corners with 6 Co and 6 Se. Through its 6 O, Co shares edges with 3 Se, and corners with 6 Bi. Through its 6 O, Se shares edges with 3 Co, and corners with 6 Bi.", "The formation energy is relative to rhombohedral Bi, Co's fitted energy, trigonal Se and O₂'s fitted energy.", "The relaxed crystal is itself among the listed phases, one built by analogy with a form of BiCoTeO₆.", "This is the lowest state found from six collinear starts. With the two compared states relaxed and with the full k-points, this state lies 519 meV per Co below parallel spins. Of the final runs with clear moments, the lowest is antiferromagnetic, with moments of up to 3.0 μB, and lies 509 meV per Co above the ground state.", "Occupations of the d shells' natural orbitals, out of 1 for each spin, with U = 2.3 eV on Co: Co, 0.99 × 2, 0.98, 0.33 × 2 in both spins.", "A run that starts from free atoms' orbitals, with high parallel spins, ends instead in another insulating state with moments of 3.0 μB. That lies 109 meV per atom above the lowest state that a search of the orbitals finds, with both on a starting guess that a learned potential had relaxed and DFT hadn't.", "The band gap is indirect, from Γ to M. The least direct gap lies at M."]}, "run_times": {"relaxation_and_ground_state": ["The learned potential PET-OMat, first guess at the structure, which DFT may not use (18 atoms): 9 s on 4 vCPUs (AMD EPYC).", "r²SCAN+U single point, 6 runs (18 atoms): from 9 s (48 k-points, light settings) to 18 s (256 k-points) on 4 vCPUs (AMD EPYC), summing to 83 s.", "r²SCAN+U single point, 8 runs (spin-polarised): from 10 s (18 atoms, 150 k-points, light settings) to 36 s (36 atoms, 90 k-points) on 16 vCPUs (AMD EPYC), summing to 2.9 min.", "r²SCAN+U search for the lowest filling of the orbitals, 2 runs (18 atoms, 12 k-points, spin-polarised, light settings): 2.0 to 3.5 min each on 4 vCPUs (AMD EPYC).", "r²SCAN+U relaxation (18 atoms, 48 k-points, 6 steps): 18 s on 4 vCPUs (AMD EPYC).", "r²SCAN+U relaxation, 6 runs (spin-polarised): from 10 s (18 atoms, 108 k-points, 2 steps) to 2.0 min (36 atoms, 24 k-points, 8 steps) on 16 vCPUs, summing to 3.8 min.", "r²SCAN+U single point with band energies, 2 runs (18 atoms, 256 k-points): 8 s (bands at 22 k-points) and 9 s (bands at 53 k-points) on 16 vCPUs (AMD EPYC).", "r²SCAN+U+SOC single point with band energies, 2 runs (18 atoms, 32 k-points): 28 s (bands at 8 k-points) and 3.3 min (with a search for the band edges over many further k-points) on 16 vCPUs (AMD EPYC).", "Together these used 3.3 vCPU-hours."]}}